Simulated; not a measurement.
{"formula": "ScTiS", "space_group": "P4/nmm", "property": "altermagnetism and spin splitting", "method": {"name": "r²SCAN", "program": "dft", "known_error": "Its classing of a given order agreed with a second analysis for all 137 antiferromagnets in our tests, so it is as sure as the calculated order and structure."}, "notes": ["In the calculated order, spins are opposed in half of the Ti–Ti pairs at 2.77 Å and in all at 3.61 Å. The real crystal's pattern can be another.", "The remaining notes are on the crystal's structure and ground state.", "r²SCAN can give a metal moments that are too large, or that the real one lacks, and can choose the wrong order."], "values": {"is_altermagnet": false, "largest_spin_moment_within_a_sphere_μB": 0.67}, "structure": {"origin_choice": 2, "cell": {"a": 3.61, "c": 8.364}, "sites": [["Sc", "2c", 0.25, 0.25, 0.1922], ["Ti", "2c", 0.25, 0.25, 0.5641], ["S", "2c", 0.25, 0.25, 0.8622]], "relaxed_in": "r²SCAN", "starting_structure": "a calculated one from the Alexandria database"}, "ground_state": {"method": "r²SCAN", "program": "dft", "energy_above_hull_meV_per_atom": 57, "magnetic_order": "antiferromagnetic"}, "notes_on_the_results": {"notes": ["It isn't an altermagnet, since a translation takes one spin's atoms to the other's, which makes the two spins' bands the same at every k-point. None of the orders that were searched is one."]}}